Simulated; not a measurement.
{"formula": "CsSnI3", "space_group": "P4/mbm", "property": "relaxed structure and formation energy", "method": {"name": "r²SCAN+rVV10", "program": "our DFT code"}, "notes": ["The values with spin–orbit coupling rest on a further run, with no atom moved. All the others leave it out. In our tests on six compounds, our DFT code and VASP differed by 0.01 eV per atom on average in the coupling's effect on the formation energy.", "The hull is built from a list of measured and predicted phases of these elements, in the same method. Most of those were relaxed by a learned potential and then loosely by DFT, which in a few left the potential's cell as it was.", "A label such as I1 counts that element's sites, in the structure's order.", "The formation energy is relative to bcc Cs, grey Sn and solid I₂.", "A real form can lie above another if it is made at high pressure or temperature. DFT can also misrank two forms, as r²SCAN puts rutile above anatase, and hcp Co above bcc.", "Its two gaps alone don't show whether spin–orbit coupling has inverted the bands.", "With spin–orbit coupling a gap in r²SCAN+rVV10 is usually too narrow, unless the bands are inverted, so it needn't be nearer the real one than the gap without."], "caution": "Some of these results are doubtful; see the notes after them.", "values": {"formation_energy_eV_per_atom": -1.051, "energy_above_hull_meV_per_atom": 20, "cohesive_energy_eV_per_atom": 2.77, "band_gap_eV": 0.48, "gap_is_direct": true, "least_direct_gap_eV": 0.48, "density_g_per_cm3": 4.58, "volume_Å3_per_atom": 45.9, "magnetic_order": "none", "formation_energy_with_spin_orbit_eV_per_atom": -1.034, "band_gap_with_spin_orbit_eV": 0.25, "least_direct_gap_with_spin_orbit_eV": 0.25, "dimensions_of_bonding": 3, "is_polar": false, "nearest_neighbours_Å": {"Sn–I": 3.1, "Cs–I": 3.92}, "neighbours": {"Cs": "8 I (4 at 3.92 and 4 at 4.28 Å) [distorted CsI₈ cube; 4 more I at 4.84 Å]", "Sn": "6 I (4 at 3.10 and 2 at 3.13 Å) [SnI₆ octahedron]", "I1": "2 Sn at 3.13 Å (180° apart) and 4 Cs at 4.28 Å", "I2": "2 Sn at 3.10 Å (155° apart) and 2 Cs at 3.92 Å"}, "lowest_mixture_of_other_formulas": [{"formula": "CsSn2I5", "space_group": "I4/mcm", "share_of_atoms": 0.686, "formation_energy_eV_per_atom": -0.859, "structure_is_by_analogy": true}, {"formula": "Cs4SnI6", "space_group": "R-3c", "share_of_atoms": 0.314, "formation_energy_eV_per_atom": -1.464, "structure_is_from": "OQMD"}], "energy_above_that_mixture_meV_per_atom": -2}, "measured": ["Measured at 380 K: a = 8.718 Å and c = 6.191 Å (Journal of the American Chemical Society, 2012; COD 4117958). That crystal was hot, and may have another form when cold. The relaxed one has no thermal expansion. The relaxed volume is 2.5% smaller. In the measured cell, the relaxed fractional coordinates put the farthest atom 0.36 Å from its measured place.", "Measured on CsSnI3 (Pnma): volume 43.59 Å³/atom (300 K, diffraction)."], "structure": {"cell": {"a": 8.567, "c": 6.254}, "sites": [["Cs", "2c", 0, 0.5, 0.5], ["Sn", "2a", 0, 0, 0], ["I", "2b", 0, 0, 0.5], ["I", "4g", 0.1946, 0.6946, 0]], "relaxed_in": "r²SCAN+rVV10", "before_relaxation": {"source": "a measured one from the Crystallography Open Database", "space_group": "P4/mbm", "cell": {"a": 8.718, "c": 6.191}, "sites": [["Cs", "2c", 0, 0.5, 0.5], ["Sn", "2a", 0, 0, 0], ["I", "2b", 0, 0, 0.5], ["I", "4g", 0.2237, 0.7237, 0]]}}, "notes_on_the_results": {"notes": ["DFT reaches this structure both by itself and after a learned potential has taken the relaxation's first steps. No distortion of lower symmetry was looked for, except any that an order of spins or orbitals brings, so the crystal may be unstable against one.", "With a gap as narrow as this crystal's, r²SCAN+rVV10 can put the wrong valley lowest, as it does in Ge.", "Through its 6 I, Sn shares corners with 6 Sn (Sn–I–Sn 155 to 180°). That count leaves out Cs.", "The crystal lies 20 meV per atom above another structure of this formula, a measured one (COD 4117956) in space group Pnma. That structure has a formation energy of −1.071 eV per atom and 43.3 Å³ per atom, and is listed with 20 atoms in its primitive cell. On its own mesh of k-points, that structure's gap is 2.4 eV in r²SCAN+rVV10.", "The relaxed crystal is itself among the listed phases, one from the Materials Project, and the Materials Project or the COD lists a sample in its space group.", "No moments survive from a start with parallel spins.", "The band gap is direct, at Z.", "In r²SCAN+rVV10, a gap as narrow as this crystal's is often half the real one, or less."], "on_the_method": {"known_error": "On compounds with a large volume per atom in our tests, it missed measured formation enthalpies by 0.06 eV per atom and volumes by 1.7% on average. Its competing phases and elements may have used any of our builds. Put on one zero, their energies agreed within 0.13 meV per atom in nine of ten, but about one magnetic run in fifty ended in another state."}}, "run_times": {"relaxation_and_ground_state": ["The learned potential PET-MAD, first guess at the structure, which DFT may not use (10 atoms): 14 s on 4 vCPUs (AMD EPYC).", "Our DFT code, r²SCAN+rVV10 single point, 3 runs (10 atoms, 24 k-points): from 11 s to 19 s (spin-polarised) on 4 vCPUs, summing to 49 s.", "Our DFT code, r²SCAN+rVV10 relaxation, 3 runs (10 atoms): from 16 s (24 k-points, 2 steps) to 24 s (24 k-points, 6 steps) on 4 vCPUs (AMD EPYC), summing to 63 s.", "Our DFT code, r²SCAN+rVV10 relaxation (10 atoms, 90 k-points, 4 steps): 11 s on 16 vCPUs (AMD EPYC).", "Our DFT code, r²SCAN+rVV10 single point with band energies (10 atoms, 54 k-points, bands at 55 k-points): 13 s on 16 vCPUs (AMD EPYC).", "Our DFT code, r²SCAN+rVV10 single point with band energies (10 atoms, 54 k-points, bands at 19 k-points): 22 s on 4 vCPUs (AMD EPYC).", "Our DFT code, r²SCAN+rVV10+SOC single point with band energies, 2 runs (10 atoms, 24 k-points): 14 s (bands at 10 k-points) and 19 s (with a search for the band edges over many further k-points) on 16 vCPUs (AMD EPYC).", "Together these used 25 vCPU-minutes."]}}